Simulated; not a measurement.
{"formula": "GaSbO3", "space_group": "R-3", "property": "band gap", "method": {"name": "HSE06, without phonons or spin–orbit coupling, but for the values that name the coupling", "program": "dft"}, "notes": ["HSE06's band edges were sought on its k-mesh, at points where the ground state's bands lie at or near their edges, and where its own levels pointed to a narrower gap. So a place that symmetry doesn't fix is usually taken from those bands, and is only rough.", "The change that spin–orbit coupling makes to the gap is from HSE06 made self-consistent with it.", "Coordinates of k are in the reciprocal axes of the conventional cell."], "values": {"band_gap_eV": 4.01, "gap_type": "indirect", "valence_top_at": "Γ", "conduction_bottom_at": "near k = (0.33, 0.28, 0.42)", "least_direct_gap_eV": 4.45, "least_direct_gap_at": "near k = (0.3, 0.28, 0.66)", "band_gap_with_spin_orbit_eV": 4.0, "least_direct_gap_with_spin_orbit_eV": 4.44}, "structure": {"cell": {"a": 5.007, "c": 20.246}, "sites": [["Ga", "6c", 0, 0, 0.1667], ["Sb", "6c", 0, 0, 0.3995], ["O", "18f", 0.0004, 0.3464, 0.5537]], "relaxed_in": "r²SCAN+rVV10", "starting_structure": "a calculated one from the Open Quantum Materials Database"}, "ground_state": {"method": "r²SCAN+rVV10", "program": "dft", "energy_above_hull_meV_per_atom": 23, "band_gap_eV": 3.28, "band_gap_with_spin_orbit_eV": 3.28, "magnetic_order": "none"}, "notes_on_the_results": {"on_the_method": {"known_error": "In our tests on crystals other than halides to which it gave 4 to 6 eV, HSE06 missed 14 measured band gaps by 0.4 eV on average, nearly always too narrow, and 28 edges of absorption by as much, either way."}}, "run_times": {"this_property": ["HSE06 single point with band energies, 2 runs (10 atoms): 12 s (32 k-points, bands at 2 k-points) and 15 s (49 k-points, bands at 5 k-points) on 16 vCPUs (AMD EPYC).", "HSE06+SOC single point with band energies (10 atoms, 32 k-points, bands at 2 k-points): 65 s on 16 vCPUs (AMD EPYC).", "Together these used 25 vCPU-minutes."]}}